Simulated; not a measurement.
{"formula": "SrAgGa3", "space_group": "I4mm", "property": "optical response and colour of a metal", "method": {"name": "r²SCAN", "program": "dft", "known_error": "In our tests on 21 metals, its reflectance near 633 nm missed the measured one by 4 percentage points in the median, but by 19 to 28 in copper, TiN and AuAl₂, and in an earlier test by 38 in VN."}, "notes": ["The spectrum is that of independent particles, without local fields or spin–orbit coupling. The free electrons' damping isn't calculated, but taken as 0.1 eV. The transitions between bands are smeared by 0.1 eV, and their lifetimes, which would smooth peaks and dips, are left out.", "A reflectance is a flat surface's at normal incidence, and the colour is that of its mirror reflection in daylight. They and ε are means over polarisations. The film is free-standing and has that mean ε, and the sunlight is AM1.5G. The sphere is far smaller than the wavelength, and a value for a range is a mean over photon energy. The dip is the lowest clear local minimum from 390 to 750 nm, and its place is only rough.", "r²SCAN puts the filled d bands of Ag too high, so any transitions from them begin too low, in a true metal by some tenths of an eV.", "The lowest plasmon is taken as the first energy at which ε₁ rises through zero with an ε₂ under 2, or under 5 if that zero is sharp. The strongest peak of energy loss can lie far higher. Over 8 eV ε₁ often grazes zero, so the plasmon can be many eV wide, and another zero could have counted. Its energy hasn't been tested against measurement."], "values": {"unscreened_plasma_energy_of_free_electrons_eV": 6.05, "least_unscreened_plasma_energy_over_polarisations_eV": 5.37, "polarisation_of_plasmon_and_onset": "across c", "lowest_plasmon_eV": 12.44, "interband_onset_eV": null, "reflectance_percent": {"450 nm": 51, "550 nm": 58, "633 nm": 64, "650 nm": 66}, "permittivity_at_633_nm": {"ε1": -14, "ε2": 13}, "dip_in_reflectance": {"wavelength_nm": 460, "reflectance_percent": 51}, "interband_ε2": {"0.5 eV": 29, "0.75 eV": 16, "1 eV": 16, "1.25 eV": 26, "1.5 eV": 42, "2 eV": 12, "3 eV": 14, "5 eV": 4.4}, "plasmonic_quality_−ε1/ε2_at_633_nm": 1.0, "colour_CIELAB": {"L*": 81, "a*": 3, "b*": 7, "C*": 7}, "sunlight_absorbed_by_an_opaque_piece_percent": 35, "daylight_through_a_10_nm_film_percent": 35, "width_of_hyperbolic_range_eV": 0.0, "absorption_of_a_small_sphere_in_water_um2_per_um3": {"400 to 700 nm": 17, "700 to 1350 nm": 5.4}, "mean_interband_ε2_from_800_to_2500_nm": 24}, "structure": {"cell": {"a": 4.343, "c": 11.306}, "sites": [["Sr", "2a", 0, 0, 0], ["Ag", "2a", 0, 0, 0.3821], ["Ga", "2a", 0, 0, 0.613], ["Ga", "4b", 0, 0.5, 0.2466]], "relaxed_in": "r²SCAN", "starting_structure": "a calculated one from the Alexandria database"}, "ground_state": {"method": "r²SCAN", "program": "dft", "energy_above_hull_meV_per_atom": 21, "magnetic_order": "none"}, "notes_on_the_results": {"notes": ["The free electrons' plasma energy is 6.05 eV (6.4 across c and 5.4 along c). The plasmon is given for light polarised across c, where the crystal conducts best. That polarisation's ε₁ first rises through zero at 1.09 eV, but with an ε₂ of 18 that is too damped to count as a plasmon. The lowest zero that is sharp, or has little loss, is the plasmon at 12.44 eV.", "Up to 8 eV, the mean ε₂ of the transitions between bands has local peaks of 43 at 1.5 eV and 14 at 2.9 eV. For light polarised across c, the ε₂ of the transitions between bands is already over 1 at 0.3 eV, the lowest energy that is looked at, so no onset is given. A clear window, in which it stays under 1 just above the plasmon, is looked for only where the plasmon lies under 5 eV.", "At 633 nm, by axis, ε is −21 + 16i across c and 0.07 + 7.2i along c. Depending on the polarisation, it reflects 78% across c and 36% along c, a contrast of 42 points.", "The absorption of a small sphere of it in water has no strong, clear peak between 0.5 and 5 eV, but rises to 132 μm² per μm³ by 5 eV. The sphere's plasmon needs ε₁ near −3.5 and a small ε₂.", "From 1.96 eV to 3.30 eV, ε₁ is negative for one polarisation and positive for another, and that is the widest of several such stretches. But to count as hyperbolic it has to be larger in size than ε₂ in both, and no such range is 0.05 eV wide. Within that stretch it comes nearest at 2.24 eV, where ε is −11 + 10i across c and 6.1 + 9.1i along c.", "The remaining notes are on the crystal's structure and ground state.", "The crystal lies 21 meV per atom above another structure of this formula, one built by analogy with a form of SrCdGa₃, in space group I-4m2."]}, "run_times": {"this_property": ["r²SCAN single point with independent-particle optics (5 atoms, 576 k-points, 71 bands, k·p interpolation between the k-points): 73 s on 4 vCPUs (Intel Xeon)."]}}